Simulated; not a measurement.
{"formula": "Bi2MnPtO8", "space_group": "Cmmm", "property": "orbital make-up of the electronic states", "method": {"name": "r²SCAN, with Löwdin's projections of the states", "program": "our DFT code", "known_error": "In our tests on 61 crystals, our DFT code and VASP agreed within 0.05 eV on a centre and 1 point on a share nine times in ten, but another choice of orbitals often changes a share by 10 to 60% of itself, and typically moves a centre by 0.1 eV, or by 0.3 for an early metal's d and 0.7 for a metal's p."}, "notes": ["Our DFT code projects the states on free atoms' orbitals, made orthogonal by Löwdin's method, and our own script averages over energy, so counts and shares are approximate.", "A shell's centre is the mean energy of the middle 80% of its filled states, over all its element's atoms, and its marks are the means around their 10% and 90% points. Its count includes its share of the bonds, so a formally empty shell has one too.", "What a shell has below the lowest energy that is counted, as in the 2s bands of N, O and F, is left out, so its count can be short.", "Energies are from the Fermi level, and states are counted down to −12 eV, or −17 for Bi 6s. A shell may have gaps between its marks, so its centre is a mean and needn't be a level. Weight in a distant band can pull a mark far out, and the centre too.", "Densities of states are of both spins, and are converged to about 5%, except beside narrow peaks and in dips. Those at the Fermi level are averaged over about 0.1 eV, so beside a steep edge they take in its tail.", "The rest of the states lies in shells that aren't named, such as most elements' outer s, or in no orbital, as between the atoms. Most metals' empty p shells aren't projected on, so their neighbours' counts and shares take in part of that weight.", "These states are calculated without spin–orbit coupling, which would split Bi 6p and Pt 5d.", "The remaining notes are on the crystal's structure and ground state.", "Without a U, r²SCAN can turn an insulating oxide or halide with moments into a metal.", "r²SCAN can give a metal moments that are too large, or that the real one lacks, and can choose the wrong order."], "structure": {"cell": {"a": 6.698, "b": 6.755, "c": 6.61}, "sites": [["Bi", "4k", 0, 0, 0.2471], ["Mn", "2b", 0.5, 0, 0], ["Pt", "2c", 0.5, 0, 0.5], ["O", "4g", 0.2157, 0, 0], ["O", "4h", 0.2053, 0, 0.5], ["O", "8n", 0, 0.3248, 0.2444]], "relaxed_in": "r²SCAN", "starting_structure": "a calculated one from the Alexandria database"}, "values": {"filled_shells": {"Bi 6s": {"electrons_per_atom": 1.3, "centre_eV": -9.39, "lower_mark_eV": -11.0, "upper_mark_eV": -1.4}, "Bi 6p": {"electrons_per_atom": 1.1, "centre_eV": -5.46, "lower_mark_eV": -7.3, "upper_mark_eV": -2.7}, "Mn 3d": {"electrons_per_atom": 4.9, "centre_eV": -3.74, "lower_mark_eV": -6.0, "upper_mark_eV": -1.2}, "Pt 5d": {"electrons_per_atom": 7.6, "centre_eV": -4.11, "lower_mark_eV": -7.0, "upper_mark_eV": -0.9}, "O 2p": {"electrons_per_atom": 4.9, "centre_eV": -3.98, "lower_mark_eV": -7.1, "upper_mark_eV": -1.5}}, "states_at_the_fermi_level_per_eV_per_atom": 0.22, "mean_states_per_eV_per_atom_in_ranges_from_the_fermi_level": {"−1.5 to 0 eV": 0.33, "−0.3 to 0 eV": 0.24, "0 to 0.3 eV": 0.21, "0 to 1.5 eV": 0.2}, "shares_at_the_fermi_level_percent": {"O 2p": 49, "Bi 6s": 16, "Mn 3d": 15, "Pt 5d": 10, "Bi 6p": 2, "the rest": 8}, "states_at_the_fermi_level_per_eV_per_atom_of_its_element": {"Bi 6s": 0.22, "Bi 6p": 0.029, "Mn 3d": 0.39, "Pt 5d": 0.26, "O 2p": 0.16}}, "ground_state": {"method": "r²SCAN", "program": "our DFT code", "energy_above_hull_meV_per_atom": 176, "magnetic_order": "antiferromagnetic"}, "notes_on_the_results": {"notes": ["Within 1.5 eV of the Fermi level the density of states, per eV and atom and averaged over about 0.1 eV, is highest (0.75) at −0.95 eV. It stays above half of that from −1.18 to −0.73 eV. Within 1.5 eV of the Fermi level it is lowest (0.13) at −1.45 eV."]}, "run_times": {"this_property": ["Our DFT code, r²SCAN single point with density of states (24 atoms, 6×6×6 k-mesh, 10×10×10 k-mesh for the density of states, spin-polarised): 85 s on 16 vCPUs (AMD EPYC)."]}}